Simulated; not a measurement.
{"formula": "Cs3SrCd2Cl9", "space_group": "P-3m1", "property": "spin–orbit splittings at the band edges", "method": {"name": "r²SCAN with spin–orbit coupling", "program": "dft", "known_error": "In our tests on 11 semiconductors with no atom heavier than tellurium, r²SCAN's split-off energies were typically 5% under the measured ones (in Carrier and Wei, arXiv:cond-mat/0403409), while its gaps are usually too narrow, and its spin splittings have had only one test against measurement (Sakano et al., arXiv:1205.3005)."}, "notes": ["The bands, and so the gap, were made self-consistent with spin–orbit coupling, with no atom moved.", "The crystal has an inversion, which with time reversal keeps every level twofold, so no band's spins are split.", "The remaining notes are on the crystal's structure and ground state.", "The gap of a halide in r²SCAN+rVV10 is typically 25 to 35% too narrow, by our tests."], "structure": {"cell": {"a": 7.548, "c": 9.287}, "sites": [["Cs", "1a", 0, 0, 0], ["Cs", "2d", "1/3", "2/3", 0.3265], ["Sr", "1b", 0, 0, 0.5], ["Cd", "2d", "1/3", "2/3", 0.8428], ["Cl", "3e", 0.5, 0, 0], ["Cl", "6i", 0.1731, 0.8269, 0.6779]], "relaxed_in": "r²SCAN+rVV10", "starting_structure": "a calculated one from the Alexandria database"}, "values": {"r²SCAN_gap_without_the_coupling_eV": 3.9, "r²SCAN_gap_with_the_coupling_eV": 3.89, "valence_top_at": "Γ", "conduction_bottom_at": "Γ", "valence_spin_splitting_meV": 0, "valence_spin_splitting_coefficient_α_eV_Å": 0, "conduction_spin_splitting_meV": 0, "conduction_spin_splitting_coefficient_α_eV_Å": 0}, "ground_state": {"method": "r²SCAN+rVV10", "program": "dft", "energy_above_hull_meV_per_atom": 13, "magnetic_order": "none"}, "notes_on_the_results": {"notes": ["Without the coupling, neither edge is a threefold level that lies clear of the other bands, so no split-off energy is given."]}, "run_times": {"this_property": ["r²SCAN single point, 2 runs (15 atoms): 13 s (18 k-points) and 22 s (100 k-points) on 4 vCPUs (Intel Xeon).", "r²SCAN single point with band energies, 2 runs (15 atoms, 18 k-points): 25 s (bands at 11 k-points) and 36 s (bands at 25 k-points) on 4 vCPUs (Intel Xeon).", "r²SCAN+SOC single point with band energies (15 atoms, 18 k-points, with a search for the band edges over many further k-points): 15 s on 16 vCPUs (Intel Xeon).", "Together these used 10 vCPU-minutes."]}}